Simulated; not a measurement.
{"formula": "Zr5Ru4Zn", "space_group": "P4/mmm", "property": "orbital make-up of the electronic states", "method": {"name": "r²SCAN, with Löwdin's projections of the states", "program": "our DFT code", "known_error": "In our tests on 61 crystals, our DFT code and VASP agreed within 0.05 eV on a centre and 1 point on a share nine times in ten, but another choice of orbitals often changes a share by 10 to 60% of itself, and typically moves a centre by 0.1 eV, or by 0.3 for an early metal's d and 0.7 for a metal's p."}, "notes": ["Our DFT code projects the states on free atoms' orbitals, made orthogonal by Löwdin's method, and our own script averages over energy, so counts and shares are approximate.", "A shell's centre is the mean energy of the middle 80% of its filled states, over all its element's atoms, and its marks are the means around their 10% and 90% points. Its count includes its share of the bonds, so a formally empty shell has one too.", "In our tests against measurement (in arXiv:1505.05245 and arXiv:2007.11150), r²SCAN put the d states of Zn and Cd 1.6 to 3.2 eV too high.", "Energies are from the Fermi level, and states are counted down to −12 eV, or −17 for Zr 4d and Zn 3d. A shell may have gaps between its marks, so its centre is a mean and needn't be a level. Weight in a distant band can pull a mark far out, and the centre too.", "Densities of states are of both spins, and are converged to about 5%, except beside narrow peaks and in dips. Those at the Fermi level are averaged over about 0.1 eV, so beside a steep edge they take in its tail.", "The rest of the states lies in shells that aren't named, such as most elements' outer s, or in no orbital, as between the atoms. Most metals' empty p shells aren't projected on, so their neighbours' counts and shares take in part of that weight."], "structure": {"cell": {"a": 3.267, "c": 16.408}, "sites": [["Zr", "1a", 0, 0, 0], ["Zr", "2g", 0, 0, 0.1985], ["Zr", "2g", 0, 0, 0.3963], ["Ru", "2h", 0.5, 0.5, 0.0991], ["Ru", "2h", 0.5, 0.5, 0.2977], ["Zn", "1d", 0.5, 0.5, 0.5]], "relaxed_in": "r²SCAN", "starting_structure": "a calculated one from the Alexandria database"}, "values": {"filled_shells": {"Zr 4d": {"electrons_per_atom": 3.0, "centre_eV": -2.7, "lower_mark_eV": -4.5, "upper_mark_eV": -0.7}, "Ru 4d": {"electrons_per_atom": 7.4, "centre_eV": -2.79, "lower_mark_eV": -4.2, "upper_mark_eV": -1.5}, "Zn 3d": {"electrons_per_atom": 9.9, "centre_eV": -7.43, "lower_mark_eV": -7.6, "upper_mark_eV": -7.3}}, "states_at_the_fermi_level_per_eV_per_atom": 0.19, "mean_states_per_eV_per_atom_in_ranges_from_the_fermi_level": {"−1.5 to 0 eV": 0.52, "−0.3 to 0 eV": 0.24, "0 to 0.3 eV": 0.27, "0 to 1.5 eV": 0.96}, "shares_at_the_fermi_level_percent": {"Zr 4d": 54, "Ru 4d": 26, "the rest": 20}, "states_at_the_fermi_level_per_eV_per_atom_of_its_element": {"Zr 4d": 0.2, "Ru 4d": 0.12, "Zn 3d": 0.003}}, "ground_state": {"method": "r²SCAN", "program": "our DFT code", "energy_above_hull_meV_per_atom": 7, "magnetic_order": "none"}, "notes_on_the_results": {"notes": ["Within 1.5 eV of the Fermi level the density of states, per eV and atom and averaged over about 0.1 eV, is highest (1.46) at +1.40 eV. Within 1.5 eV of the Fermi level it is lowest (0.17) at −0.05 eV."]}, "run_times": {"this_property": ["Our DFT code, r²SCAN single point with density of states (10 atoms, 363 k-points, 1,600-point k-mesh for the density of states): 19 s on 16 vCPUs (AMD EPYC)."]}}